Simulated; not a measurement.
{"formula": "Mn6Si2B", "space_group": "P-62m", "property": "relaxed structure and formation energy", "method": {"name": "r²SCAN", "program": "dft", "known_error": "On magnetic metals in our tests, it missed measured formation enthalpies by 0.08 eV per atom and volumes by 2% on average. Its competing phases and elements may have used one too. Put on one zero, their energies agreed within 0.13 meV per atom in nine of ten, but about one magnetic run in fifty ended in another state."}, "notes": ["A learned potential took the relaxation's first steps, and DFT finished it. No distortion of lower symmetry was looked for, except any that an order of spins or orbitals brings, so the crystal may be unstable against one.", "The hull is built from a list of measured and predicted phases of these elements, in the same method. Most of those were relaxed by a learned potential and then loosely by DFT, which in a few left the potential's cell as it was.", "In our tests the cohesive energies of 22 transition metals missed by 0.4 eV per atom on average, and a compound carries its elements' errors in proportion.", "The states at the Fermi level are averaged over about 0.1 eV.", "A label such as Mn1 counts that element's sites, in the structure's order.", "Our list of phases has no other structure of this formula, so none was compared.", "r²SCAN can give a metal moments that are too large, or that the real one lacks, and can choose the wrong order.", "r²SCAN's large moments on Mn made several metals' volumes over 5% too large in our tests."], "values": {"formation_energy_eV_per_atom": -0.308, "energy_above_hull_meV_per_atom": 38, "cohesive_energy_eV_per_atom": 4.19, "band_gap_eV": 0.0, "states_at_fermi_level_per_eV_per_atom": 0.44, "unenhanced_sommerfeld_coefficient_mJ_per_K2_per_mol_of_atoms": 1.04, "density_g_per_cm3": 6.12, "volume_Å3_per_atom": 11.95, "magnetic_order": "ferromagnetic", "kind_of_order_is_decided_in_this_method": true, "net_moment_μB_per_formula_unit": 17.68, "dimensions_of_bonding": 3, "is_polar": false, "nearest_neighbours_Å": {"Mn–B": 2.17, "Mn–Si": 2.47}, "neighbours": {"Mn1": "2 B at 2.17 Å (90° apart), 2 Si at 2.47 Å and 10 Mn at 2.66 to 3.06 Å", "Mn2": "4 Si at 2.48 Å, 1 B at 2.53 Å and 8 Mn (4 at 2.69, 2 at 2.77 and 2 at 3.06 Å)", "Si": "9 Mn (3 at 2.47 and 6 at 2.48 Å)", "B": "9 Mn (6 at 2.17 and 3 at 2.53 Å)"}, "shortest_distances_of_other_pairs_Å": {"Si–Si": 3.06}, "lowest_mixture_of_other_formulas": [{"formula": "Mn3Si", "space_group": "I4/mmm", "share_of_atoms": 0.556, "formation_energy_eV_per_atom": -0.283, "structure_is_from": "our own calculations"}, {"formula": "MnB", "space_group": "Pnma", "share_of_atoms": 0.222, "formation_energy_eV_per_atom": -0.468, "structure_is_from": "the Materials Project"}, {"formula": "Mn5Si3", "space_group": "P6_3/mcm", "share_of_atoms": 0.222, "formation_energy_eV_per_atom": -0.378, "structure_is_from": "the Materials Project"}], "energy_above_that_mixture_meV_per_atom": 38}, "structure": {"cell": {"a": 6.371, "c": 3.061}, "sites": [["Mn", "3f", 0.2411, 0, 0], ["Mn", "3g", 0.6031, 0, 0.5], ["Si", "2c", "1/3", "2/3", 0], ["B", "1b", 0, 0, 0.5]], "relaxed_in": "r²SCAN", "before_relaxation": {"source": "a calculated one from the Alexandria database", "space_group": "P-62m", "cell": {"a": 6.243, "c": 2.894}, "sites": [["Mn", "3f", 0.2406, 0, 0], ["Mn", "3g", 0.6114, 0, 0.5], ["Si", "2c", "1/3", "2/3", 0], ["B", "1b", 0, 0, 0.5]]}}, "notes_on_the_results": {"notes": ["The formation energy is relative to antiferromagnetic δ-Mn (lower in r²SCAN than its usual form), diamond Si and α-rhombohedral B.", "The relaxed crystal is itself among the listed phases, one built by analogy with a form of Ni₆Si₂B."]}, "run_times": {"relaxation_and_ground_state": ["The learned potential PET-OMat, first guess at the structure, which DFT may not use (9 atoms): 7 s on 4 vCPUs (Intel Xeon).", "r²SCAN single point, 11 runs (spin-polarised): from 11 s (9 atoms, 504 k-points, light settings) to 64 s (18 atoms, 252 k-points, light settings) on 4 vCPUs, summing to 5.2 min.", "r²SCAN single point, 2 runs (18 atoms, spin-polarised, light settings): 6 s (252 k-points) and 28 s (234 k-points) on 16 vCPUs.", "r²SCAN relaxation, 2 runs (9 atoms, spin-polarised, 7 steps): 41 s (468 k-points) and 51 s (432 k-points) on 4 vCPUs.", "r²SCAN relaxation (18 atoms, 6×6×6 k-mesh, spin-polarised, 7 steps): 29 s on 16 vCPUs (AMD EPYC).", "r²SCAN single point with band energies (9 atoms, 1,024 k-points, bands at 200 k-points, spin-polarised): 44 s on 4 vCPUs (Intel Xeon 6975P-C).", "Together these used 47 vCPU-minutes."]}}